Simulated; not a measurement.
{"formula": "V3Ni4As4", "space_group": "Pm", "property": "magnetic ground state among collinear orders", "method": {"name": "r²SCAN", "program": "dft", "known_error": "On metals of V to Ni other than oxides and halides in our tests, it told rightly whether a magnet has a net moment or is an antiferromagnet in 82 of 96, made strong magnets' net moments 14% too large on average, and gave moments to 13 of 22 that have no magnetic order. Its competing phases and elements may have used any of our builds. Put on one zero, their energies agreed within 0.13 meV per atom in nine of ten, but about one magnetic run in fifty ended in another state."}, "notes": ["The moments are spins alone, and a site's is that within a sphere whose radius is about 0.4 of its atom's shortest bond.", "A label such as V1 counts that element's sites, in the structure's order.", "The polarisation is averaged over about 0.1 eV.", "Moments that are too large can reverse the polarisation's sign, as they do in iron.", "In our tests r²SCAN made most magnetic metals' net moments too large, a few by over half. A weak moment can be several times too large, and even a large one may not be real."], "caution": "Some of these results are doubtful; see the notes after them.", "values": {"magnetic_order": "ferrimagnetic", "kind_of_order_is_decided_in_this_method": true, "net_moment_μB_per_formula_unit": 1.57, "magnetisation_T": 0.12, "site_moments_μB": {"V1": 1.38, "V2": -1.57, "V3": 1.73, "Ni1": -0.03, "Ni4": -0.07, "As2": -0.06}, "spin_polarisation_at_fermi_level_percent": 6, "list_of_orders": [{"order": "the ground state's order (spins opposed in all of the V1–V2 pairs at 3.06 Å, all of the V2–V3 pairs at 3.16 Å and none of the V1–V3 pairs at 4.70 Å)", "energy_meV_per_magnetic_atom": -18.4}, {"order": "spins opposed in all of the V1–V2 pairs at 3.06 Å, all of the V2–V3 pairs at 3.16 Å and all of the V1–V3 pairs at 4.70 Å", "energy_meV_per_magnetic_atom": -11.9}, {"order": "spins opposed in all of the V1–V2 pairs at 3.06 Å, none of the V2–V3 pairs at 3.16 Å and all of the V1–V3 pairs at 4.70 Å", "energy_meV_per_magnetic_atom": -7.8}, {"order": "parallel spins (1.0 to 1.5 μB on V)", "energy_meV_per_magnetic_atom": 0}]}, "structure": {"cell": {"a": 6.007, "b": 3.704, "c": 6.915, "beta": 90.89}, "sites": [["V", "1a", 0, 0, 0], ["V", "1a", 0.4902, 0, 0.1343], ["V", "1b", 0.5538, 0.5, 0.4947], ["Ni", "1a", 0.4009, 0, 0.7581], ["Ni", "1a", 0.8796, 0, 0.3747], ["Ni", "1b", 0.1792, 0.5, 0.252], ["Ni", "1b", 0.6608, 0.5, 0.8742], ["As", "1a", 0.2596, 0, 0.4463], ["As", "1a", 0.791, 0, 0.6941], ["As", "1b", 0.2678, 0.5, 0.921], ["As", "1b", 0.7862, 0.5, 0.1895]], "relaxed_in": "r²SCAN", "starting_structure": "a calculated one from the Open Quantum Materials Database"}, "ground_state": {"method": "r²SCAN", "program": "dft", "energy_above_hull_meV_per_atom": 0}, "notes_on_the_results": {"notes": ["By their coarse meshes of k-points, the list's energies can be several meV off.", "Spins are opposed in all of the V1–V2 pairs at 3.07 Å and in all of the V2–V3 pairs at 3.12 Å.", "This is the lowest state found from 26 collinear starts. The list's distances and energies, per V, are from rougher runs with fewer k-points, on the structure relaxed from parallel spins. With the two compared states relaxed and with the full k-points, this state lies 28 meV per V below parallel spins. The list leaves out further states, from −7.4 up."]}}